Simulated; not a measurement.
{"formula": "Rb3Pb2NpS6", "space_group": "C2/m", "property": "magnetic ordering temperature, exchange couplings and magnons", "method": {"name": "r²SCAN+rVV10 fit to collinear orders' energies, with a classical Monte Carlo", "program": "The DFT code and UppASD 6.0.2", "known_error": "Our tests had too few crystals with such spins to give its error."}, "notes": ["The couplings are from the energies of collinear orders, with the relaxed crystal held. 10 runs were made, in cells of up to 24 atoms. The k-meshes have 30 to 32 points.", "The Curie–Weiss temperature is much rougher than an ordering temperature, and can have the wrong sign where couplings compete.", "With the same couplings, quantum spins S would have mean-field and Curie–Weiss temperatures (S + 1)/S times as large as these classical ones.", "The remaining notes are on the crystal's structure and ground state.", "A partly filled 5f shell has several states in r²SCAN, and a calculation can end in one that is up to 0.1 eV per atom above the lowest, with another gap and another ranking of the magnetic orders.", "The ground state's moments on neptunium are the spins alone, without the orbital moments that spin–orbit coupling brings. The real moments on neptunium, and their order, may be quite different, or they may vanish.", "r²SCAN puts the filled 5f levels of neptunium too high and the empty ones too low, so the real gap may be much wider than r²SCAN's.", "With spin–orbit coupling a gap in r²SCAN+rVV10 is usually too narrow, so it needn't be nearer the real one than the gap without.", "r²SCAN+rVV10 can choose the wrong magnetic order, or give one to a crystal that really has none."], "caution": "Some of these results are doubtful; see the notes after them.", "structure": {"cell": {"a": 7.336, "b": 12.614, "c": 7.839, "beta": 107.78}, "sites": [["Rb", "2a", 0, 0, 0], ["Rb", "4g", 0, 0.3226, 0], ["Pb", "4h", 0, 0.1667, 0.5], ["Np", "2d", 0, 0.5, 0.5], ["S", "4i", 0.2681, 0, 0.6996], ["S", "8j", 0.2171, 0.3497, 0.6978]], "relaxed_in": "r²SCAN+rVV10", "starting_structure": "a calculated one from the Alexandria database"}, "values": {"neel_temperature_K": null}, "ground_state": {"method": "r²SCAN+rVV10", "program": "dft", "energy_above_hull_meV_per_atom": 0, "magnetic_order": "antiferromagnetic"}, "notes_on_the_results": {"notes": ["Because of the f moments of Np, none of the figures below is given as a value.", "They are fitted to E = −Σ J e·e over pairs of unit vectors, so a positive J favours parallel spins. There are 4 couplings, out to 9.0 Å, which take in those of longer bonds. Of the couplings, 2 are too small to tell from none, and taken as none. The fit misses the energies by 0.06 meV per spin, where those energies span 3.0 meV per spin. So large a misfit could hide weak couplings that matter, so the results are rough. The spins are Np 2.0 μB, by the orders' net moments. Spin–orbit coupling is left out, and the functional describes the f moments of Np badly, so what follows may be far from the truth.", "The chief couplings in meV, each with the first atom's number of such neighbours and how their spins lie: Np–Np −1.38 (2 at 7.34 Å, opposed), −0.09 (2 at 7.84 Å, opposed).", "All of one atom's couplings add up to: Np +2.95 meV. In such a sum each counts as positive where it favours this order. In the model, parallel spins lie 2.9 meV per spin above this order, with the structure held.", "In the model this order is stable against every small turn, so no spiral, canting or other order lies lower.", "In a classical Monte Carlo (UppASD) it orders at 2.6 K, against 11 K in mean field. In one direction its order has next to no stiffness, since its layers or chains are hardly coupled or since couplings cancel, and a lone layer or chain of such spins never quite orders. So the Monte Carlo's figure is only an estimate: the temperature at which the order spreads across the finite sample that was simulated, or across one of its layers. Whether and where the real crystal orders would depend on its anisotropy and on quantum fluctuations, which are left out. The Curie–Weiss temperature is −11 K for these classical spins.", "Magnons, by UppASD's linear spin-wave theory without anisotropy: their band is 2.9 meV wide, and long waves travel at 3.2 km/s in the fastest direction. The long waves' speed in the slowest direction couldn't be settled."]}, "run_times": {"this_property": ["r²SCAN+rVV10 single point, 10 runs (24 atoms, spin-polarised): from 95 s to 3.2 min (both of those: 32 k-points) on 16 vCPUs (Intel Xeon), summing to 24 min.", "UppASD, classical Heisenberg Monte Carlo temperature scan with the model's ground state and spin waves (2 spins and 4 couplings per cell, supercells of some thousands of spins): 26 s on 16 vCPUs (AMD EPYC).", "Together these used 6.6 vCPU-hours."]}}